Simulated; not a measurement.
{"formula": "Ca2ScWO6", "space_group": "P2_1/c", "property": "magnetic ordering temperature, exchange couplings and magnons", "method": {"name": "r²SCAN+U (U = 3 eV on W) fit to collinear orders' energies, with a classical Monte Carlo", "program": "The DFT code and UppASD 6.0.2", "known_error": "On oxides and fluorides with a U it was mostly too low, and came within a quarter of the measured ordering temperature for 7 of 9 in our first test but only 1 of 11 in a second, where it gave 0.1 to 2 times the measured one, and it was far too high for a ferromagnetic iodide."}, "notes": ["These values belong to the calculated collinear order, which may well not be the real one, and another order would have others.", "The couplings are from the energies of collinear orders, with the relaxed crystal held. 17 runs were made, in cells of up to 40 atoms. The k-meshes have 18 to 36 points.", "The Curie–Weiss temperature is much rougher than an ordering temperature, and can have the wrong sign where couplings compete.", "A coupling's neighbours are the number of such pairs that an atom of its first site has, on average.", "With the same couplings, quantum spins S would have mean-field and Curie–Weiss temperatures (S + 1)/S times as large as these classical ones.", "With a U the couplings and magnons may still be too strong. Classical spins order too low, which can hide that in the temperature.", "The values leave out spin–orbit coupling.", "The remaining notes are on the crystal's structure and ground state.", "The gap in r²SCAN+U may be too narrow, but a U on Mo or W can also open a gap in a crystal that is really a metal.", "The magnetic orders were compared without spin–orbit coupling, which is strong on W, and can change which is lowest.", "r²SCAN+U can choose the wrong magnetic order, or give one to a crystal that really has none.", "A U can give moments to a compound with one d electron that really has none, as it does the metal SrVO₃, and VO₂, whose ions really pair."], "caution": "Some of these results are doubtful; see the notes after them.", "structure": {"cell": {"a": 5.461, "b": 5.633, "c": 9.631, "beta": 125.2}, "sites": [["Ca", "4e", 0.2435, 0.0533, 0.752], ["Sc", "2a", 0, 0, 0], ["W", "2d", 0.5, 0, 0.5], ["O", "4e", 0.1674, 0.1874, 0.4554], ["O", "4e", 0.2552, 0.7044, 0.4486], ["O", "4e", 0.3504, 0.0324, 0.2556]], "relaxed_in": "r²SCAN+U (U = 3 eV on W)", "starting_structure": "a calculated one from the Alexandria database"}, "values": {"curie_temperature_K": null, "mean_field_temperature_K": null, "curie_weiss_temperature_K": 13, "model_keeps_the_order": null, "magnon_bandwidth_meV": null, "mean_spins_with_what_they_induce_μB": {"W": 1.0}, "chief_couplings": [{"pair": "W–W", "distance_Å": 5.53, "neighbours": 4, "J_meV": 0.85}, {"pair": "W–W", "distance_Å": 5.58, "neighbours": 4, "J_meV": 0.72}, {"pair": "W–W", "distance_Å": 5.63, "neighbours": 2, "J_meV": 0.09}, {"pair": "W–W", "distance_Å": 7.85, "neighbours": 2, "J_meV": -0.8}, {"pair": "W–W", "distance_Å": 7.87, "neighbours": 2, "J_meV": -0.72}]}, "ground_state": {"method": "r²SCAN+U", "program": "dft", "energy_above_hull_meV_per_atom": 18, "magnetic_order": "ferromagnetic", "kind_of_order_is_decided_in_this_method": false}, "notes_on_the_results": {"notes": ["They are fitted to E = −Σ J e·e over pairs of unit vectors, so a positive J favours parallel spins. There are 6 couplings, out to 7.9 Å, which take in those of longer bonds. Of the couplings, 1 is too small to tell from none, and taken as none. The fit misses the energies by 0.09 meV per spin, where those energies span 6.5 meV per spin. So large a misfit could hide weak couplings that matter, so the results are rough.", "All of one atom's couplings add up to: W +3.43 meV.", "Cooled in UppASD, the model ends in another collinear order, 0.16 meV per spin below this order. That gain is 8.6% of the cooled state's energy. In that state the W–W pairs at 5.58 Å that are parallel in this order have a mean cosine of −1.00, and the W–W pairs at 7.85 Å that are parallel in this order have a mean cosine of −1.00. The gain is under twice what the fit misses its own energies by, so it doesn't show which state is really lower.", "In a classical Monte Carlo (UppASD) the cooled state orders at 6.9 K, against 15 K in mean field. Since that state isn't the collinear order that was calculated, neither of its temperatures is given as a value.", "The remaining notes are on the crystal's structure and ground state.", "The lowest calculated mixture of competing phases rests on the fitted energy of W, with which that metal's compounds are usually off by 0.1 eV for each of its atoms, and seldom by over 0.3. Alloys and other metal-rich compounds of W are left out in r²SCAN+U, and one of them might lower the mixture.", "The magnetic order is undecided, since the lowest states are too close to rank with confidence.", "The gap depends on the order: in r²SCAN+U and on the same k-points, another state, with opposed spins and no net moment, has a gap that is 0.32 eV wider."]}, "run_times": {"this_property": ["r²SCAN+U single point, 16 runs (spin-polarised): from 12 s (20 atoms, 36 k-points) to 38 s (40 atoms, 24 k-points) on 16 vCPUs (AMD EPYC), summing to 5.8 min.", "r²SCAN+U single point (20 atoms, 36 k-points, spin-polarised): 22 s on 4 vCPUs (AMD EPYC).", "UppASD, classical Heisenberg Monte Carlo temperature scan with the model's ground state (2 spins and 14 couplings per cell, supercells of some thousands of spins): 38 s on 16 vCPUs (AMD EPYC).", "Together these used 1.7 vCPU-hours."]}}